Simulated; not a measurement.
{"formula": "TiCo", "space_group": "Pm-3m", "property": "relaxed structure and ground state", "method": {"name": "r²SCAN+D3", "program": "dft", "in_general": "The crystal is relaxed with density functional theory in a plane-wave PAW code, using r²SCAN+D3, with spin. That is r²SCAN, a meta-GGA functional, with the D3(BJ) correction for dispersion forces. DFT starts from a learned potential's guess (PET-MAD or PET-OMat) where that lies near the starting structure, and from the starting structure too where the guess goes far. A few collinear magnetic orders are tried wherever a moment survives, and the relaxation keeps the starting symmetry unless such an order lowers it. All this is at 0 K, for perfectly ordered crystals, without zero-point energy, spin–orbit coupling or a Hubbard U. D3 adds an attraction between pairs of atoms, whose strength goes by their elements and their numbers of neighbours. It is used with Becke–Johnson damping and without its three-body term. D4 has one, but its pair terms differ too, since they depend on charges and have other fitted numbers. In the binding between layers, chains or molecules, that difference outweighed the triples in about half of 38 crystals that we compared. For some elements the pairs' strength can change abruptly with the number of neighbours, which put steps of up to 75 meV per atom in the energies of their measured crystals as we scaled the cells. Such steps turned up with Cr, Mn, Fe, Co, Ni, Ge, Mo, Tc, Ru, Pd, In, Sn, W, Re, Tl and Pb, though seldom with some of them.", "caveats": ["In our tests, without D3, r²SCAN made most magnetic metals' net moments too large, a few by over half. A weak moment can be several times too large, and even a large one may not be real.", "r²SCAN puts the magnetic metals Cr, Fe and Co too low in energy beside many of their compounds, so one that has been made can seem unstable, most of all where that element is among its competing phases. In our tests, the formation energies of CoSb, Co₂P, Zr₂Co, HfCo₂, FeGe, FeSi and Cr₃Si lay about 0.1 to 0.2 eV per atom above measured ones, but those of Pt's alloys with Cr or Fe (CrPt₃, FePt, FePt₃ and Fe₃Pt) lay about as far below."]}, "notes": ["r²SCAN puts the magnetic metals Cr, Fe and Co too low in energy beside many of their compounds, so one that has been made can seem unstable, most of all where that element is among its competing phases. In our tests, the formation energies of CoSb, Co₂P, Zr₂Co, HfCo₂, FeGe, FeSi and Cr₃Si lay about 0.1 to 0.2 eV per atom above measured ones, but those of Pt's alloys with Cr or Fe (CrPt₃, FePt, FePt₃ and Fe₃Pt) lay about as far below.", "In our tests, without D3, r²SCAN made most magnetic metals' net moments too large, a few by over half. A weak moment can be several times too large, and even a large one may not be real.", "The dispersion term of r²SCAN+D3 can change abruptly with an atom's number of neighbours. As we scaled measured crystals' cells, this put steps of up to 15 meV per atom in the energies of some with Co. We didn't check this crystal or its elements' references for such a step. One could make its cell and energy wrong."], "structure": {"cell": {"a": 2.969}, "sites": [["Ti", "1a", 0, 0, 0], ["Co", "1b", 0.5, 0.5, 0.5]], "relaxed_in": "r²SCAN+D3", "starting_structure": "a calculated one from the Materials Project", "before_relaxation": {"space_group": "Pm-3m", "cell": {"a": 2.986}, "sites": [["Ti", "1a", 0, 0, 0], ["Co", "1b", 0.5, 0.5, 0.5]]}}, "values": {"volume_Å3_per_atom": 13.09, "density_g_per_cm3": 6.78, "formation_energy_eV_per_atom": -0.418, "band_gap_eV": 0.0, "magnetic_order": "ferromagnetic", "net_spin_moment_μB_per_formula_unit": 0.89, "largest_atomic_spin_moment_μB": 1.37}, "notes_on_the_results": {"notes": ["Relaxed TiCo: space group Pm-3m, 2 atoms in the primitive cell, 13.09 Å³ per atom, 6.78 g/cm³", "Neighbours: Ti has 8 Co at 2.57 Å and 6 Ti at 2.97 Å. Co has 8 Ti at 2.57 Å and 6 Co at 2.97 Å.", "Formation energy: −0.418 eV per atom, from ω-Ti (space group P6/mmm; r²SCAN+D3 puts this form 22 meV per atom lower than hcp Ti) and ferromagnetic fcc Co (space group Fm-3m; r²SCAN+D3 puts this form 24 meV per atom lower than hcp Co).", "Magnetism: ferromagnetic, with a net moment of 0.89 μB per formula unit (μ₀M = 0.398 T). The moments within atomic spheres, whose radii are about 0.4 of each atom's shortest bond and so grow with it, are Ti −0.24, Co 1.37 μB.", "This is the lowest state found from seven collinear starts. On the structure relaxed from parallel spins, rougher runs with fewer k-points give the states these energies in meV per Co, by the share of Co–Co pairs that are opposed: parallel, 0; 1/6 at 2.97 Å, +37; 1/3 at 2.97 Å, +86; 2/3 at 2.97 Å, +123; all at 2.97 Å, +159. With each relaxed and with the full k-points, the best other state of short period lies 82 meV per Co higher. An order that turns over less often, as with two layers up and two down, or unevenly, as with one spin in four, lies closer to parallel spins, at +29 meV per Co with the full k-points, but isn't counted as the best other state. The list leaves out further states, from +131 up.", "Band gap (r²SCAN+D3): none, so it is a metal. The density of states at the Fermi level, averaged over about 0.1 eV, is 0.59 per eV per atom. Its spin polarisation is 66%, in favour of the majority spin."]}, "run_times": {"this_calculation": ["r²SCAN+D3 single point, 8 runs: from 4 s (2 atoms, 500 k-points, spin-polarised) to 27 s (8 atoms, 512 k-points, spin-polarised, light settings) on 4 vCPUs (Intel Xeon), summing to 1.7 min.", "r²SCAN+D3 single point (8 atoms, 2,048 k-points, spin-polarised): 20 s on 16 vCPUs (Intel Xeon).", "r²SCAN+D3 relaxation, 4 runs (spin-polarised): from 8 s (2 atoms, 3,456 k-points, 5 steps) to 19 s (4 atoms, 810 k-points, 6 steps) on 4 vCPUs (Intel Xeon), summing to 57 s.", "r²SCAN+D3 relaxation, 2 runs (spin-polarised): 9 s (8 atoms, 392 k-points, 7 steps) and 16 s (4 atoms, 3,872 k-points, 4 steps) on 16 vCPUs.", "r²SCAN+D3 single point with band energies (2 atoms, 8,192 k-points, bands at 288 k-points, spin-polarised): 18 s on 4 vCPUs (Intel Xeon).", "s-dftd3, D3 dispersion energies at several volumes (2 atoms): 1 s on 4 vCPUs (AMD EPYC).", "Together these used 24 vCPU-minutes."]}}